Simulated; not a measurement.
{"formula": "In2SbAs", "space_group": "P-4m2", "property": "lattice thermal conductivity", "of": {"temperature_K": 600}, "method": {"name": "the phonons' Boltzmann equation with three-phonon, four-phonon and isotope scattering but none by electrons, and wave-like tunnelling between branches, on forces from r²SCAN+rVV10", "program": "The DFT code, phono3py 4.13 and FourPhonon 1.3, with our own scripts for the force constants", "known_error": "In our test of r²SCAN near 300 K on 44 crystals that are bonded in three dimensions, it lay typically 13% above single crystals' measured values and 50% above polycrystals', and one in ten was off by a factor of 2. None of those was a metal or a magnet, or held hydrogen."}, "notes": ["The conductivity is the ordered model's. Scattering by disorder is left out, so the disordered alloy's may be several times lower, above all where it mixes unlike masses.", "The conductivity is a mean over directions, for the perfect lattice as it is at 0 K, whether or not that survives to this temperature.", "The force constants were fitted to the forces in 128 randomly displaced supercells, without the long-range forces of Born charges, which need a gap.", "The strongest bonds set the cubic forces' share, which says little of a loosely held atom.", "The carriers' medians are weighted by the heat that each mode carries, and that of the free path needn't be the product of the other two. These medians follow whichever modes still carry the heat, so more scattering can raise them.", "Branches are counted from the lowest at each wavevector.", "The phonons' mesh has 3,757 wavevectors, and a listed mode's share of the heat is that of all its equivalent wavevectors together. The modes nearest Γ also stand for the longer waves that the mesh misses, so their shares, and those of the lowest frequencies, depend on the mesh. The four-phonon rates are sampled at random, so the lifetime and share of a mode that is scattered mostly that way can be far off.", "Tunnelling between branches is in the conductivity, and is left out of the shares of the heat and of the medians. Tunnelling isn't calculated again for any figure in grains, with one isotope or without four-phonon scattering.", "The grains' walls are taken to scatter every phonon.", "The heat capacity and the diffusivity too are the vibrations' alone.", "The supercells' electrons are smeared by 0.2 eV, which weakens any anomaly that comes from the Fermi surface.", "Wavevectors q are in the reciprocal axes of the conventional cell.", "The values leave out spin–orbit coupling."], "caution": "The crystal's structure or ground state is in some doubt; see the notes after the results.", "values": {"conductivity_W_per_m_K": 5.1, "conductivity_by_axis_W_per_m_K": {"a": 5.3, "b": 5.3, "c": 4.7}, "isotopically_pure_conductivity_W_per_m_K": 5.1, "conductivity_in_100_nm_grains_W_per_m_K": 2.8, "lattice_thermal_diffusivity_mm2_per_s": 3.9, "isochoric_heat_capacity_MJ_per_m3_K": 1.31, "heat_carriers": {"median_free_path_nm": 84, "median_speed_km_per_s": 2.0, "median_lifetime_ps": 44, "percent_of_heat_capacity_that_carries_half_the_heat": 1.0}, "frequency_below_which_heat_is_carried_cm-1": {"50%": 30, "90%": 78}, "percent_of_heat_by_frequency_cm-1": {"0 to 20": 26, "20 to 40": 39, "40 to 60": 18, "60 to 80": 7, "80 to 100": 3, "100 to 120": 3, "over 120": 3}, "percent_of_heat_by_branch": {"1": 25, "2": 28, "3": 24, "4": 6, "5": 14, "6": 2, "7 to 12": 1}, "modes_that_carry_the_most_heat": [{"branch": 3, "at": "q = (1/17, 0, 0)", "equivalent_wavevectors": 4, "frequency_cm-1": 18, "speed_km_per_s": 3.9, "lifetime_ps": 240, "percent_of_heat": 4.9}, {"branch": 3, "at": "q = (1/17, 0, 1/13)", "equivalent_wavevectors": 8, "frequency_cm-1": 25, "speed_km_per_s": 4.0, "lifetime_ps": 100, "percent_of_heat": 3.7}, {"branch": 2, "at": "q = (1/17, 0, 0)", "equivalent_wavevectors": 4, "frequency_cm-1": 10, "speed_km_per_s": 2.3, "lifetime_ps": 360, "percent_of_heat": 2.5}, {"branch": 3, "at": "q = (1/17, 1/17, 1/13)", "equivalent_wavevectors": 8, "frequency_cm-1": 29, "speed_km_per_s": 3.7, "lifetime_ps": 75, "percent_of_heat": 2.1}, {"branch": 1, "at": "q = (1/17, 0, 0)", "equivalent_wavevectors": 4, "frequency_cm-1": 7, "speed_km_per_s": 1.6, "lifetime_ps": 590, "percent_of_heat": 2.1}, {"branch": 3, "at": "q = (1/17, 1/17, 0)", "equivalent_wavevectors": 4, "frequency_cm-1": 23, "speed_km_per_s": 3.6, "lifetime_ps": 120, "percent_of_heat": 1.9}, {"branch": 2, "at": "q = (1/17, 0, 1/13)", "equivalent_wavevectors": 8, "frequency_cm-1": 12, "speed_km_per_s": 1.9, "lifetime_ps": 220, "percent_of_heat": 1.8}, {"branch": 3, "at": "q = (0, 0, 1/13)", "equivalent_wavevectors": 2, "frequency_cm-1": 15, "speed_km_per_s": 3.6, "lifetime_ps": 200, "percent_of_heat": 1.6}], "heat_capacity_weighted_anharmonic_linewidth_percent_of_frequency": 2.7, "cubic_forces_at_classical_thermal_displacements_percent_of_harmonic": 27, "four_phonon_percent_of_heat_carrying_phonons_scattering": 31, "tunnelling_percent_of_conductivity": 1}, "structure": {"cell": {"a": 4.456, "c": 6.309}, "sites": [["In", "2g", 0, 0.5, 0.2669], ["Sb", "1a", 0, 0, 0], ["As", "1c", 0.5, 0.5, 0.5]], "relaxed_in": "r²SCAN+rVV10", "starting_structure": "an ordered model of a disordered alloy, made by putting other elements into a structure from the Materials Project or the Crystallography Open Database and relaxing it with the learned potential PET-OMat"}, "ground_state": {"method": "r²SCAN+rVV10", "program": "dft", "energy_above_hull_meV_per_atom": 23, "magnetic_order": "none"}, "notes_on_the_results": {"notes": ["In r²SCAN+rVV10 the crystal has no gap, or one of under 0.1 eV. Heat that electrons carry, which is most of a good metal's, is left out, and so is their scattering of phonons. In our test, InAs, InSb and black phosphorus, whose calculated gaps are under 0.1 eV, came within 13% of their measured conductivities. Cu, TiC and θ-TaN came within 15% of the lattice's part in published calculations that have that scattering, but W was 4 times as high. Al was about 2 to 3.5 times as high as published even without it. TiN, HfN, TaC and NbC, which were checked for their high values, were 4 to 9 times as high as published lattice parts.", "The conductivity would be 54% higher without four-phonon scattering, and 2% lower in the relaxation-time approximation.", "Our own correction for the longest sound waves, which phono3py's mesh samples poorly, gives 11% of the conductivity.", "A separate calculation of its harmonic spectrum, by frozen waves, found no imaginary mode at its own wavevectors.", "The remaining notes are on the crystal's structure and ground state.", "Another structure of this formula, one from Alexandria in space group I-42d, lies 13 meV per atom below the crystal.", "The ground state's bands, in r²SCAN+rVV10, touch or overlap only slightly, and that functional can close a real gap."]}, "run_times": {"this_property": ["Drawing of randomly displaced supercells: 1 s on 4 vCPUs (AMD EPYC).", "r²SCAN+rVV10 single point, 132 runs: from 7 s (16 atoms, 3×3×3 k-mesh) to 42 s (32 atoms, 4×4×4 k-mesh) on 16 vCPUs (AMD EPYC), summing to 36 min.", "phono3py and FourPhonon, phonon Boltzmann transport with three-phonon scattering and randomly sampled four-phonon processes, after a fit of force constants to given forces (4 atoms, 3,757 three-phonon q-points): 1.9 min on 16 vCPUs (AMD EPYC).", "Together these used 10 vCPU-hours."]}}